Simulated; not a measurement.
{"formula": "Co2Pt2O7", "space_group": "Fd-3m", "property": "magnetocrystalline anisotropy and orbital moments", "method": {"name": "r²SCAN with spin–orbit coupling, by second variation with a local stand-in for r²SCAN's exchange–correlation kernel in the spins' response", "program": "dft", "known_error": "On 20 ferromagnetic metals in our tests, given their measured structures and orders, it had the measured easy direction for 15 and the anisotropy constant within a factor of two for 10, but another order can reverse its sign."}, "notes": ["The finest k-mesh has 216 points, with 130 empty bands and a smearing of 0.1 eV.", "By its cubic symmetry the crystal has no anisotropy of second order.", "An element's sites are numbered as they come in the structure.", "The remaining notes are on the crystal's structure and ground state.", "r²SCAN+U can choose the wrong magnetic order, or give one to a crystal that really has none."], "caution": "The crystal's structure or ground state is in some doubt; see the notes after the results.", "structure": {"origin_choice": 2, "cell": {"a": 9.71}, "sites": [["Co", "16c", 0, 0, 0], ["Pt", "16d", 0.5, 0.5, 0.5], ["O", "8a", 0.125, 0.125, 0.125], ["O", "48f", 0.4022, 0.125, 0.125]], "relaxed_in": "r²SCAN+U (U = 2.3 eV on Co)", "starting_structure": "a calculated one from the Alexandria database"}, "values": {"anisotropy_constant_MJ_per_m3": null}, "ground_state": {"method": "r²SCAN+U", "program": "dft", "energy_above_hull_meV_per_atom": 97, "magnetic_order": "ferromagnetic"}, "notes_on_the_results": {"notes": ["None of the figures below is given as a value, since it is an oxide or a halide that comes out as a metal, which is often false and then spoils the anisotropy.", "Spin–orbit coupling is added to the collinear state by second variation. In r²SCAN the spin moments within atomic spheres are Co 2.22, Pt −0.10, O1 −0.25 μB. This calculation leaves out the U, so its moments and gap differ from the ground state's. The net spin moment gives μ₀M = 0.41 T.", "Orbital moments within atomic spheres, in second variation, with the spins along a, and positive where parallel to the atom's spin: Co 0.085; Pt 0.029; O2 0.007 μB.", "The remaining notes are on the crystal's structure and ground state.", "The Co ions lie on a symmetry axis and, by a rough count from the net moment, may have their d level partly filled, and no run started from a Jahn–Teller distortion that alternates from ion to ion. So r²SCAN+U could have missed a gap that needs such a distortion, or an order of the orbitals or charges.", "The crystal comes out as a metal with its U, which suits insulators: a U favours moments, and an order of charges or orbitals that would open a gap can be missed."]}, "run_times": {"this_property": ["r²SCAN single point with force-theorem magnetic anisotropy (22 atoms, 6×6×6 k-mesh, spin-polarised): 40 s on 16 vCPUs (AMD EPYC)."]}}